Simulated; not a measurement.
{"formula": "TlHgBr3", "space_group": "P2_1/m", "property": "effective masses", "method": {"name": "r²SCAN+rVV10 without spin–orbit coupling or phonons, as the bare bands' conductivity masses, averaged over each edge's carriers at 300 K", "program": "The DFT code and BoltzTraP2 26.3.1", "known_error": "In our tests against HSE06 with spin–orbit coupling, r²SCAN's mean masses were 8% off for the electrons of 12 semiconductors and 13% off for the holes of nine, which were mostly too light."}, "notes": ["The layers lie in the ab plane.", "A carrier's mass is the harmonic mean over directions.", "The distance to the next band is the least at one k-point, among the states within 0.1 eV of the edge.", "Spin–orbit coupling on its heavy atoms can change the masses markedly.", "Spin–orbit coupling splits a degenerate valence top, and can make the holes' density-of-states mass lighter.", "Coordinates of k are in the reciprocal axes of the conventional cell.", "The remaining notes are on the crystal's structure and ground state.", "Without spin–orbit coupling, the gap in r²SCAN+rVV10 of a halide of Tl or Pb is typically about 10% too narrow."], "caution": "The crystal's structure or ground state is in some doubt; see the notes after the results.", "values": {"electron_mass_mₑ": 0.64, "electron_masses_by_direction_mₑ": {"normal to the bc plane": 0.48, "along b": 0.6, "along c": 1.0}, "electron_mass_within_layers_mₑ": 0.54, "electron_density_of_states_mass_mₑ": 0.65, "effective_density_of_conduction_states_at_300_K_per_cm3": 1.3e+19, "conduction_bottom_at": "zone-boundary point k = (0, 0, 0.5)", "distance_to_the_next_conduction_band_eV": 0.34, "hole_mass_mₑ": 0.98, "hole_masses_by_direction_mₑ": {"at 12° from [101]": 0.86, "along b": 0.94, "at 13° from [10−1]": 1.2}, "hole_mass_within_layers_mₑ": 1.0, "hole_density_of_states_mass_mₑ": 1.6, "effective_density_of_valence_states_at_300_K_per_cm3": 5.3e+19, "valence_top_at": "zone-boundary point k = (0.5, 0.5, 0)", "distance_to_the_next_valence_band_eV": 0.0}, "structure": {"cell": {"a": 8.461, "b": 4.592, "c": 8.618, "beta": 100.97}, "sites": [["Tl", "2e", 0.2286, 0.25, 0.329], ["Hg", "2e", 0.346, 0.25, 0.8083], ["Br", "2e", 0.0496, 0.25, 0.8077], ["Br", "2e", 0.6486, 0.25, 0.908], ["Br", "2e", 0.6435, 0.25, 0.4002]], "relaxed_in": "r²SCAN+rVV10", "starting_structure": "a calculated one from the Alexandria database"}, "ground_state": {"method": "r²SCAN+rVV10", "program": "dft", "energy_above_hull_meV_per_atom": 24, "magnetic_order": "none"}, "notes_on_the_results": {"notes": ["Two bands meet at the valence top, to within 5 meV.", "The remaining notes are on the crystal's structure and ground state.", "The crystal lies 24 meV per atom above another structure of this formula, one built by analogy with a form of TlCdBr₃, in space group Pnma."]}, "run_times": {"this_property": ["r²SCAN+rVV10 single point with band energies, 6 runs (10 atoms, 32 k-points): from 4 s (bands at 52 k-points) to 25 s (bands at 320 k-points) on 16 vCPUs, summing to 81 s.", "r²SCAN+rVV10 single point with band energies (10 atoms, 32 k-points, bands at 1 k-point): 17 s on 4 vCPUs (Intel Xeon).", "BoltzTraP2, band interpolation and Boltzmann transport (10 atoms, 5 bands, 618 irreducible k-points): 18 s on 4 vCPUs (AMD EPYC).", "Together these used 24 vCPU-minutes."]}}